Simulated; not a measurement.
{"material": "amorphous SiO₂/largely crystalline HfO₂ with an oxide layer of 50% Be and 50% C, at 3.6×10¹⁴ cations/cm²", "family": "thinner and thicker dipole layers between amorphous silica and largely crystalline hafnia", "design": {"dopant": "Be", "codopant": "C", "share": 50, "cations": 4}, "added_cations_1e14_per_cm2": {"Be": 1.81, "C": 1.81}, "method": "Learned potentials made this structure. NEP89 quenched the two films, and PET-MAD relaxed them, and then, with every mass set to 25 u, melted the middle of the stack at 5000 K, held it at 3200 K for 4.5 ps, cooled it to 1400 K in 9 ps and then to 100 K, and relaxed it. r²SCAN at 500 eV (PAW, Γ point, dipole correction) then relaxed it for up to 12 steps, towards 0.12 eV/Å. Atoms tagged 0 stayed where the potentials put them, and those tagged 2 moved as one body. The undoped stacks' and crystalline oxides' values were calculated beforehand in the DFT code, with the same PAW files. A threshold shift is the vacuum step of a blank, which is the same stack with a layer of HfO₂, less this stack's. In trials with C alone, at eight cations a cell, no chain of bonds joined the silica to the hafnia in 12 of 16 cells. The shift of such a cell is that of two separate faces with the oxide between them, and not of a bonded gate stack. About half of the carbon was free CO₂. The blank's layer has as many cations as this one. What HSE06 adds to the blank is taken from a blank with eight. No cell was tested for whether bonds still join the silica to the hafnia.", "check_against_measurements": "At this dose the method failed its check. With La, Al and Y, mean shifts from the blank were 0.165 V off, where predicting no shift gives 0.166, though the three came out in the measured order. From the stack with no layer, which wasn't the check's zero, they were 0.05 V off. The measured values were interpolated or scaled from other doses, and the other elements and quantities are unchecked at this one. No measured shift was compared for Be. No measured shift was compared for C.", "limits": "There is no silicon channel, gate metal or fixed charge, and the layer was put at the interface by hand. The potentials have no explicit long-range electrostatics. PET-MAD's energies favour large dipoles more than r²SCAN's do, so it probably exaggerates differences between layers. The slab's free faces can set its gap. The melt's height is fixed by an assumed volume for each oxide, which the added thickness mostly repeats.", "note": "This is one small glass. Its step scatters from glass to glass by 0.6 to 1.2 V, depending on the layer, so only the mean of many is a prediction. A state's shares are as the DFT code divides it among the atoms, and another division would give other shares.", "zero_of_the_shifts": "The blank only adds HfO₂ to HfO₂, which should shift nothing, yet its vacuum step lies 0.21 ± 0.05 V from that of the stack with no layer, for an unknown cause. So the zero of these shifts is unsure by about that much, and those from the blank were mostly more negative than the measured ones. This layer's mean shift is negative from the blank and positive from the stack with no layer, so the calculation doesn't show which way it moves a threshold.", "threshold_shift_of_all_cells_V": {"mean": -0.078, "standard_error": 0.097, "cells": 120, "mean_from_the_stack_with_no_layer": 0.145}, "r2SCAN": {"vacuum_step_hafnia_less_silica_eV": -0.803, "slab_gap_eV": 4.322, "highest_filled_state_shares": {"Si": 0.0, "O": 0.95, "Hf": 0.05, "C": 0.0, "Be": 0.0}, "lowest_empty_state_shares": {"Si": 0.0, "O": 0.4, "Hf": 0.59, "C": 0.0, "Be": 0.0}, "threshold_shift_V": -0.209, "largest_force_left_eV_per_angstrom": 0.068, "dopants": {"Be": {"effective_coordination_number": 3.43, "oxygen_bond_angstrom": 1.596, "share_of_its_oxygens_on_Si": 0.0, "share_of_its_oxygens_on_Hf": 1.0}, "C": {"effective_coordination_number": 2.48, "oxygen_bond_angstrom": 1.219, "share_of_its_oxygens_on_Si": 0.0, "share_of_its_oxygens_on_Hf": 0.6}}, "Si_O_Si_bridges": 46, "oxygens_on_one_Si": 4, "O_O_bonds": 0}, "structure_from_the_learned_potentials": {"cell_angstrom": [10.5, 10.5, 28.0], "elements": "Si O Si Si Si O O O O Si O O Si O O O O O Si O O Si O O Si Si O Si O Si O O O O Si O O Si O Si O O O Si Si O Si Si Si O Si O O O Si O O O O O O O O Si O O O O O Si O O Hf O Hf O O O O O O Hf O O O Hf Hf O Hf O O Hf Hf Hf O O Hf O Hf O O Hf Hf Hf O Hf O O O Hf O O Hf Hf Hf O O O O O O Hf O O Hf O O O O O O O O O O Hf O O Hf Hf O O O O C O O Be O O O O C Be", "tags": "0000100111000100000111001101100111011011100001101100001110011011110010002212121222122121222221112111211221222211221221211221112222211111121111111111111111", "positions_angstrom": [[8.664, 9.329, 6.39], [10.185, 8.838, 6.329], [7.684, 6.596, 6.243], [7.259, 2.282, 8.669], [8.864, 8.532, 11.333], [2.057, 10.131, 6.311], [5.978, 1.662, 7.875], [2.782, 5.483, 11.39], [4.578, 7.412, 12.045], [2.789, 2.374, 9.235], [9.453, 3.037, 5.396], [3.985, 9.291, 7.786], [4.941, 5.082, 6.416], [10.196, 0.111, 9.376], [10.035, 4.465, 7.645], [1.264, 8.725, 8.374], [8.048, 9.364, 7.91], [1.68, 3.224, 8.442], [7.469, 8.053, 8.709], [3.403, 9.7, 12.734], [3.589, 7.299, 9.637], [1.838, 9.888, 12.416], [6.226, 5.941, 5.9], [8.746, 0.332, 5.779], [5.265, 4.352, 9.322], [4.019, 6.391, 10.924], [8.416, 2.32, 7.553], [9.213, 0.806, 10.483], [4.154, 3.193, 9.489], [5.539, 1.998, 6.329], [4.389, 0.881, 6.059], [0.553, 6.207, 12.538], [10.209, 8.176, 10.469], [7.844, 1.42, 9.896], [3.386, 0.126, 7.1], [2.21, 1.977, 10.681], [0.552, 4.95, 10.121], [2.026, 5.938, 6.263], [8.829, 10.151, 11.545], [4.715, 9.046, 11.991], [6.753, 3.704, 9.26], [6.88, 1.986, 5.406], [7.811, 8.13, 5.642], [4.512, 8.522, 9.087], [0.859, 4.606, 8.559], [10.062, 1.966, 11.228], [1.069, 2.134, 11.804], [1.22, 8.806, 6.753], [1.232, 5.086, 11.601], [5.225, 5.356, 10.584], [9.922, 4.499, 6.016], [8.8, 5.603, 5.621], [1.813, 5.718, 7.864], [5.887, 7.891, 8.568], [1.062, 7.216, 13.722], [1.149, 3.645, 12.383], [5.86, 9.516, 13.004], [4.932, 5.23, 8.02], [3.539, 5.602, 5.798], [1.72, 9.721, 10.81], [7.205, 2.026, 15.248], [0.9, 5.006, 5.5], [4.789, 9.471, 10.412], [0.608, 9.292, 9.715], [7.702, 8.078, 10.298], [8.724, 7.858, 12.761], [4.967, 3.49, 6.105], [1.839, 7.519, 6.01], [1.371, 0.908, 12.871], [8.409, 1.913, 5.982], [7.998, 6.759, 7.857], [3.024, 1.074, 8.344], [6.21, 5.243, 21.078], [7.321, 3.493, 20.788], [2.761, 1.022, 16.006], [10.043, 10.49, 20.59], [7.384, 5.998, 14.577], [7.652, 1.744, 22.602], [1.931, 4.904, 16.056], [4.843, 1.74, 22.554], [10.042, 3.486, 20.586], [3.545, 10.49, 22.177], [4.148, 6.028, 17.69], [2.073, 10.489, 20.785], [7.323, 10.495, 20.788], [2.963, 7.016, 18.78], [0.958, 1.74, 21.067], [5.139, 7.533, 15.206], [0.96, 8.74, 21.07], [2.401, 8.741, 22.6], [2.4, 1.743, 22.593], [8.798, 3.49, 22.175], [0.96, 5.239, 21.068], [10.432, 3.546, 18.366], [3.46, 9.578, 15.795], [8.222, 4.686, 11.912], [6.21, 8.744, 21.076], [1.213, 2.865, 16.664], [0.144, 6.634, 17.23], [2.073, 7.426, 16.896], [4.794, 10.493, 20.594], [7.494, 9.0, 17.404], [8.519, 7.491, 14.671], [8.797, 10.492, 22.177], [7.654, 5.241, 22.604], [5.508, 2.964, 15.034], [10.095, 1.741, 22.546], [4.844, 5.242, 22.552], [2.072, 6.99, 20.786], [6.207, 1.743, 21.077], [5.69, 3.172, 16.914], [4.915, 5.009, 14.842], [3.546, 6.989, 22.178], [3.543, 3.49, 22.177], [0.084, 10.408, 18.421], [10.04, 6.989, 20.586], [4.844, 8.74, 22.55], [8.701, 10.486, 17.734], [2.401, 5.24, 22.598], [1.175, 5.534, 18.839], [8.763, 2.703, 18.057], [8.8, 6.99, 22.178], [7.654, 8.746, 22.603], [9.818, 4.94, 17.083], [7.17, 1.89, 17.273], [4.534, 1.167, 14.846], [4.792, 6.99, 20.593], [10.096, 5.238, 22.543], [4.792, 3.49, 20.594], [2.073, 3.492, 20.781], [10.096, 8.735, 22.546], [3.535, 1.247, 17.694], [0.77, 1.713, 18.956], [6.213, 8.832, 18.909], [3.388, 8.929, 18.394], [5.342, 9.658, 14.944], [0.966, 8.782, 13.215], [7.322, 6.994, 20.793], [3.606, 6.292, 15.732], [4.792, 10.465, 18.536], [6.027, 10.434, 16.837], [8.895, 7.617, 16.981], [6.143, 1.444, 18.982], [0.029, 7.053, 15.009], [7.35, 4.12, 12.393], [2.857, 3.044, 15.242], [6.46, 3.522, 12.862], [5.917, 6.206, 14.734], [7.332, 8.96, 15.346], [1.304, 10.232, 16.818], [0.703, 8.586, 18.929], [2.538, 6.871, 14.157], [1.987, 3.652, 15.981], [2.472, 9.027, 16.95]]}, "structure_after_r2SCAN": {"cell_angstrom": [10.5, 10.5, 28.0], "elements": "Si O Si Si Si O O O O Si O O Si O O O O O Si O O Si O O Si Si O Si O Si O O O O Si O O Si O Si O O O Si Si O Si Si Si O Si O O O Si O O O O O O O O Si O O O O O Si O O Hf O Hf O O O O O O Hf O O O Hf Hf O Hf O O Hf Hf Hf O O Hf O Hf O O Hf Hf Hf O Hf O O O Hf O O Hf Hf Hf O O O O O O Hf O O Hf O O O O O O O O O O Hf O O Hf Hf O O O O C O O Be O O O O C Be", "tags": "0000100111000100000111001101100111011011100001101100001110011011110010002212121222122121222221112111211221222211221221211221112222211111121111111111111111", "positions_angstrom": [[8.664, 9.329, 6.39], [10.185, 8.838, 6.329], [7.684, 6.596, 6.243], [7.259, 2.282, 8.669], [8.876, 8.53, 11.334], [2.057, 10.131, 6.311], [5.978, 1.662, 7.875], [2.789, 5.497, 11.386], [4.618, 7.442, 11.994], [2.796, 2.379, 9.231], [9.453, 3.037, 5.396], [3.985, 9.291, 7.786], [4.941, 5.082, 6.416], [10.186, 0.118, 9.36], [10.035, 4.465, 7.645], [1.264, 8.725, 8.374], [8.048, 9.364, 7.91], [1.68, 3.224, 8.442], [7.469, 8.053, 8.709], [3.436, 9.707, 12.696], [3.586, 7.3, 9.626], [1.875, 9.922, 12.38], [6.226, 5.941, 5.9], [8.746, 0.332, 5.779], [5.27, 4.353, 9.319], [4.026, 6.398, 10.916], [8.416, 2.32, 7.553], [9.218, 0.809, 10.485], [4.166, 3.189, 9.472], [5.539, 1.998, 6.329], [4.389, 0.881, 6.059], [0.558, 6.235, 12.528], [10.226, 8.189, 10.468], [7.851, 1.436, 9.903], [3.386, 0.126, 7.1], [2.23, 2.006, 10.684], [0.558, 4.956, 10.118], [2.026, 5.938, 6.263], [8.836, 10.149, 11.535], [4.746, 9.074, 11.932], [6.759, 3.71, 9.246], [6.88, 1.986, 5.406], [7.811, 8.13, 5.642], [4.512, 8.522, 9.087], [0.859, 4.606, 8.559], [10.088, 1.954, 11.229], [1.088, 2.158, 11.807], [1.22, 8.806, 6.753], [1.235, 5.107, 11.601], [5.227, 5.358, 10.576], [9.922, 4.499, 6.016], [8.8, 5.603, 5.621], [1.813, 5.718, 7.864], [5.887, 7.891, 8.568], [1.084, 7.281, 13.676], [1.153, 3.668, 12.383], [5.933, 9.58, 12.861], [4.932, 5.23, 8.02], [3.539, 5.602, 5.798], [1.733, 9.771, 10.776], [7.204, 2.128, 15.042], [0.9, 5.006, 5.5], [4.777, 9.51, 10.364], [0.608, 9.31, 9.708], [7.719, 8.07, 10.292], [8.763, 7.849, 12.757], [4.967, 3.49, 6.105], [1.839, 7.519, 6.01], [1.432, 0.94, 12.871], [8.409, 1.913, 5.982], [7.998, 6.759, 7.857], [3.024, 1.074, 8.344], [6.257, 5.335, 20.861], [7.369, 3.585, 20.571], [2.808, 1.012, 15.8], [10.09, 10.582, 20.373], [7.453, 5.96, 14.514], [7.699, 1.836, 22.385], [2.162, 4.901, 15.907], [4.89, 1.832, 22.337], [10.089, 3.578, 20.369], [3.593, 10.582, 21.96], [4.364, 6.139, 17.491], [2.12, 10.581, 20.568], [7.37, 10.587, 20.571], [3.171, 7.036, 18.645], [1.005, 1.832, 20.85], [5.244, 7.57, 14.968], [1.007, 8.832, 20.853], [2.448, 8.833, 22.382], [2.448, 1.835, 22.376], [8.845, 3.582, 21.958], [1.007, 5.331, 20.851], [10.521, 3.675, 18.118], [3.607, 9.585, 15.766], [8.358, 4.582, 11.882], [6.258, 8.836, 20.859], [1.269, 2.91, 16.39], [0.241, 6.89, 17.259], [2.194, 7.473, 16.796], [4.841, 10.585, 20.377], [7.57, 9.156, 17.256], [8.567, 7.466, 14.674], [8.844, 10.584, 21.96], [7.701, 5.333, 22.387], [5.47, 3.017, 14.846], [10.142, 1.833, 22.329], [4.891, 5.334, 22.336], [2.119, 7.082, 20.569], [6.254, 1.835, 20.86], [5.675, 3.248, 16.717], [4.948, 5.062, 14.625], [3.593, 7.081, 21.961], [3.591, 3.582, 21.96], [0.128, 10.532, 18.205], [10.088, 7.081, 20.369], [4.891, 8.832, 22.332], [8.772, 10.667, 17.517], [2.448, 5.332, 22.382], [1.335, 5.627, 18.688], [8.83, 2.895, 17.762], [8.847, 7.082, 21.961], [7.701, 8.838, 22.386], [9.938, 5.18, 16.99], [7.214, 2.033, 17.059], [4.575, 1.155, 14.65], [4.84, 7.082, 20.376], [10.143, 5.33, 22.326], [4.84, 3.582, 20.377], [2.12, 3.584, 20.564], [10.143, 8.827, 22.329], [3.564, 1.326, 17.483], [0.819, 1.812, 18.735], [6.247, 8.93, 18.71], [3.416, 8.998, 18.333], [5.436, 9.705, 14.805], [0.972, 8.839, 13.157], [7.369, 7.086, 20.576], [3.708, 6.381, 15.566], [4.839, 10.563, 18.319], [6.112, 10.556, 16.651], [8.922, 7.741, 16.889], [6.194, 1.536, 18.77], [0.102, 7.16, 14.986], [7.416, 4.077, 12.3], [2.979, 3.023, 15.029], [6.446, 3.539, 12.684], [5.985, 6.221, 14.545], [7.402, 9.009, 15.218], [1.372, 10.239, 16.636], [0.646, 8.66, 18.694], [2.584, 6.963, 14.038], [2.126, 3.663, 15.77], [2.566, 9.068, 16.878]]}, "run_times": ["melt and quench of 2 cells with the learned potential PET-MAD, 64 runs (154 atoms): 2,190 to 4,213 s each on 4 vCPUs (AMD EPYC, Intel Xeon).", "r²SCAN relaxation, 121 runs (154 atoms): 111 to 4,008 s each on 16 vCPUs (AMD EPYC, Intel Xeon).", "HSE06 single point, 4 runs (154 atoms): 328 to 388 s each on 16 vCPUs (AMD EPYC)."]}